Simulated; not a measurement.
{"formula": "Ag2AuPS4", "space_group": "Fmm2", "property": "effective masses", "method": {"name": "r²SCAN without spin–orbit coupling or phonons, as the bare bands' conductivity masses, averaged over each edge's carriers at 300 K", "program": "The DFT code and BoltzTraP2 26.3.1", "known_error": "In our tests against HSE06 with spin–orbit coupling, r²SCAN's mean masses were 8% off for the electrons of 12 semiconductors and 13% off for the holes of nine, which were mostly too light."}, "notes": ["A carrier's mass is the harmonic mean over directions.", "The distance to the next band is the least at one k-point, among the states within 0.1 eV of the edge.", "Coordinates of k are in the reciprocal axes of the conventional cell.", "The remaining notes are on the crystal's structure and ground state.", "r²SCAN puts Cu's and Ag's filled d levels too high, so such a compound's gap is typically 0.6 to 1.1 eV too narrow, and can close."], "structure": {"cell": {"a": 7.624, "b": 8.715, "c": 10.742}, "sites": [["Ag", "8b", 0.25, 0.25, 0], ["Au", "4a", 0, 0, 0.1752], ["P", "4a", 0, 0, 0.7515], ["S", "8c", 0, 0.2011, 0.8431], ["S", "8d", 0.2063, 0, 0.6175]], "relaxed_in": "r²SCAN", "starting_structure": "a calculated one from the Alexandria database"}, "values": {"electron_mass_mₑ": 0.25, "electron_masses_by_direction_mₑ": {"along a": 0.13, "along c": 0.4, "along b": 0.61}, "electron_density_of_states_mass_mₑ": 0.3, "effective_density_of_conduction_states_at_300_K_per_cm3": 4.1e+18, "conduction_bottom_at": "Γ", "distance_to_the_next_conduction_band_eV": 1.24, "hole_mass_mₑ": 1.0, "hole_masses_by_direction_mₑ": {"along a": 0.53, "along b": 1.2, "along c": 3.1}, "hole_density_of_states_mass_mₑ": 1.2, "effective_density_of_valence_states_at_300_K_per_cm3": 3.3e+19, "valence_top_at": "zone-boundary point k = (1, 0, 0)", "distance_to_the_next_valence_band_eV": 0.19}, "ground_state": {"method": "r²SCAN", "program": "dft", "energy_above_hull_meV_per_atom": 59, "magnetic_order": "none"}, "run_times": {"this_property": ["r²SCAN single point with band energies (8 atoms, 4×4×4 k-mesh, bands at 58 k-points): 14 s on 4 vCPUs (AMD EPYC).", "r²SCAN single point with band energies, 5 runs (8 atoms, 4×4×4 k-mesh): from 8 s (bands at 250 k-points) to 15 s (bands at 320 k-points) on 16 vCPUs (AMD EPYC), summing to 51 s.", "BoltzTraP2, band interpolation and Boltzmann transport (8 atoms, 3 bands, 809 irreducible k-points): 37 s on 4 vCPUs (AMD EPYC).", "Together these used 17 vCPU-minutes."]}}